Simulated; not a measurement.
{"formula": "LaAgAu", "space_group": "Immm", "property": "relaxed structure and formation energy", "method": {"name": "r²SCAN", "program": "our DFT code", "known_error": "On alloys and other crystals with few anions or none in our tests, it missed measured formation enthalpies by 0.05 eV per atom and volumes by 1.5% on average. Its competing phases and elements may have used any of our builds. Put on one zero, their energies agreed within 0.13 meV per atom in nine of ten, but about one magnetic run in fifty ended in another state."}, "notes": ["A learned potential took the relaxation's first steps, and DFT finished it. No distortion of lower symmetry was looked for, except any that an order of spins or orbitals brings, so the crystal may be unstable against one.", "The values with spin–orbit coupling rest on a further run, with no atom moved. All the others leave it out. In our tests on six compounds, our DFT code and VASP differed by 0.01 eV per atom on average in the coupling's effect on the formation energy.", "The hull is built from a list of measured and predicted phases of these elements, in the same method. Most of those were relaxed by a learned potential and then loosely by DFT, which in a few left the potential's cell as it was.", "In our tests the cohesive energies of 22 transition metals missed by 0.4 eV per atom on average, and a compound carries its elements' errors in proportion.", "The states at the Fermi level are averaged over about 0.1 eV.", "The formation energy is relative to double hcp La, fcc Ag and fcc Au."], "structure": {"cell": {"a": 4.772, "b": 7.472, "c": 8.231}, "sites": [["La", "4g", 0, 0.2475, 0], ["Ag", "4i", 0, 0, 0.3356], ["Au", "4j", 0.5, 0, 0.1701]], "relaxed_in": "r²SCAN", "before_relaxation": {"source": "a calculated one from the Alexandria database", "space_group": "Immm", "cell": {"a": 4.87, "b": 7.373, "c": 8.26}, "sites": [["La", "4g", 0, 0.248, 0], ["Ag", "4i", 0, 0, 0.3342], ["Au", "4j", 0.5, 0, 0.1712]]}}, "values": {"formation_energy_eV_per_atom": -0.611, "energy_above_hull_meV_per_atom": 25, "cohesive_energy_eV_per_atom": 4.02, "band_gap_eV": 0.0, "states_at_fermi_level_per_eV_per_atom": 0.74, "unenhanced_sommerfeld_coefficient_mJ_per_K2_per_mol_of_atoms": 1.75, "density_g_per_cm3": 10.04, "volume_Å3_per_atom": 24.45, "magnetic_order": "none", "formation_energy_with_spin_orbit_eV_per_atom": -0.623, "band_gap_with_spin_orbit_eV": 0.0, "states_at_fermi_level_with_spin_orbit_per_eV_per_atom": 0.71, "dimensions_of_bonding": 3, "is_polar": false, "nearest_neighbours_Å": {"Ag–Ag": 2.71, "Ag–Au": 2.75, "La–Au": 3.31}, "neighbours": {"La": "6 Au (2 at 3.31 and 4 at 3.33 Å), 6 Ag (2 at 3.32 and 4 at 3.33 Å) and 2 La at 3.70 and 3.77 Å", "Ag": "1 Ag at 2.71 Å, 2 Au at 2.75 Å and 6 La (2 at 3.32 and 4 at 3.33 Å)", "Au": "2 Ag at 2.75 Å, 1 Au at 2.80 Å and 6 La (2 at 3.31 and 4 at 3.33 Å)"}, "lowest_mixture_of_other_formulas": [{"formula": "La3Ag4Au2", "space_group": "P-62m", "share_of_atoms": 0.667, "formation_energy_eV_per_atom": -0.545, "structure_is_from": "our own calculations"}, {"formula": "La3AgAu5", "space_group": "Cmcm", "share_of_atoms": 0.333, "formation_energy_eV_per_atom": -0.803, "structure_is_by_analogy": true}], "energy_above_that_mixture_meV_per_atom": 20}, "notes_on_the_results": {"notes": ["The crystal lies 25 meV per atom above another structure of this formula, one from our own calculations in space group P-62m. That structure has a formation energy of −0.636 eV per atom and 24.2 Å³ per atom, and is listed with 9 atoms in its primitive cell. On its own mesh of k-points, that structure's gap is zero in r²SCAN.", "No lower state came from starting with parallel or opposed spins."]}, "run_times": {"relaxation_and_ground_state": ["The learned potential PET-MAD, first guess at the structure, which DFT may not use (6 atoms): 15 s on 4 vCPUs (AMD EPYC).", "Our DFT code, r²SCAN single point, 9 runs: from 8 s (6 atoms, 256 k-points, light settings) to 33 s (12 atoms, 128 k-points, spin-polarised, light settings) on 4 vCPUs (AMD EPYC), summing to 2.7 min.", "Our DFT code, r²SCAN single point, 2 runs (12 atoms, 128 k-points, spin-polarised, light settings): 14 to 16 s each on 16 vCPUs (Intel Xeon).", "Our DFT code, r²SCAN relaxation (6 atoms, 288 k-points, 6 steps): 19 s on 4 vCPUs (AMD EPYC).", "Our DFT code, r²SCAN relaxation (6 atoms, 576 k-points, 5 steps): 30 s on 16 vCPUs (Intel Xeon).", "Our DFT code, r²SCAN single point with band energies (6 atoms, 320 k-points, bands at 231 k-points): 11 s on 16 vCPUs (Intel Xeon).", "Our DFT code, r²SCAN single point with density of states (6 atoms, 144 k-points, 1,152-point k-mesh for the density of states): 16 s on 4 vCPUs (AMD EPYC).", "Our DFT code, r²SCAN+SOC single point with density of states (6 atoms, 144 k-points, 1,152-point k-mesh for the density of states): 42 s on 16 vCPUs (Intel Xeon).", "Together these used 44 vCPU-minutes."]}}